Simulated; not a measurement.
{"title": "First ligand exchange, on α-quartz SiO₂(10-10) with 7.6 vicinal silanols per nm²: InMe₃ binds at O–H and loses Me as CH₄", "sort": "first ligand exchange", "process": "Steps of this sort occur in a precursor's half-cycle of atomic layer deposition. These molecules and this surface are one of many combinations that were calculated for comparison, and need not be a working process.", "equation": "O–H* + InMe₃ → O–InMe₂* + CH₄", "notation": "A star marks what is bound to the surface. Me is methyl.", "surface": "α-quartz SiO₂(10-10) with 7.6 vicinal silanols per nm²", "molecules": ["InMe₃, trimethylindium (TMIn)", "CH₄, methane"], "series": [{"series": "on several surfaces: InMe₃ binds at X–H and loses Me as CH₄", "what_changes": "the surface", "here": "α-quartz SiO₂(10-10) with 7.6 vicinal silanols per nm²"}, {"series": "on α-quartz SiO₂(10-10) with 7.6 vicinal silanols per nm²: MMe₃ binds at O–H and loses Me as CH₄", "what_changes": "the central atom M", "here": "In"}], "method": {"slab": "The slab was cut from the bulk crystal, with six planes of Si. Its lowest layers are held at the bulk's places, and their cut bonds are capped with OH. Its top was annealed with the learned potential PET-MAD-S 1.6, and r²SCAN+rVV10 then chose among several forms. The cell has r²SCAN+rVV10's own lattice constants. For this record DFT relaxed all but the 50 held atoms of the slab's 120 (Si₃₀H₂₀O₇₀), in a periodic cell of 11.12 by 11.80 Å at 85° (1.31 nm²) that is 25 Å high.", "dft": "Plane-wave PAW DFT in our DFT code, with a cutoff of 540 eV (around which the plane waves fade out), the Γ point alone, Gaussian smearing of 0.01 eV and a dipole correction. Each gas is one molecule in a box, at the same cutoff. Structures were converged on r²SCAN+rVV10's own forces, to 0.03 eV/Å unless a doubt says otherwise, by our optimiser, in which a learned potential only chooses the next point. Each energy is then a single point with a search for lower electronic states, magnetic ones included. The values in HSE06-D3(BJ), rev-vdW-DF2, RPBE and ωB97M-V are such single points on r²SCAN+rVV10's structures, and not those methods' own minima or saddles. RPBE has no dispersion term, so can put a state that dispersion binds, as it does a large adsorbed molecule, far too high.", "search": "Paths were searched with the potential PET-MAD (PET-MAD-S 1.6, learned from r²SCAN without spin), with D3(BJ) added. From 16 choices of reacting atoms it relaxed 219 poses with the bonds half made, tried to climb from 32 of them to saddles, and drove the bonds from 20 other starts, and found 51 paths, repeats included. The choices were of these sorts: at an OH bonded to one Si, with that group's own hydrogen; at an OH bonded to one Si, with the proton of a neighbour, an OH bonded to one Si; at an OH bonded to one Si, with that group's own hydrogen, from a start that also touches an OH bonded to one Si. A second learned potential made 176 further searches for saddles and relaxed 200 poses of the adsorbed gas. 8 of the lowest paths were then tried in DFT. The record gives one that runs downhill from the gas if there is one, and otherwise the lowest, preferring those without side reactions. Each saddle has a negative curvature in DFT, and was followed down on both sides. A lower path, or another reaction altogether, may exist. Any barrier between the gas and the path's start wasn't searched for in DFT.", "clusters": "A value “on a cluster” is the slab's in ωB97M-V, plus the named method's less ωB97M-V's on C3H21InO3Si3, which is cut from each structure around the reacting atoms, with H on its 9 cut bonds. A gas is its own cluster. Those runs are our DFT code's, all-electron and scalar-relativistic, with the functionals in x2c-TZVPPall with added diffuse functions, and with no counterpoise correction. CCSD(T) is on restricted Hartree–Fock orbitals, with a frozen core and frozen natural orbitals, in x2c-TZVPPall, and MP2 adds the step to x2c-QZVPPall with diffuse functions, without extrapolating. Whatever the cluster leaves out, such as most of a molecule's binding by dispersion, stays the hybrid's. As a test of the cut, the change from r²SCAN+rVV10 to ωB97M-V in the barrier differs by 0.02 eV between cluster and slab, or 4% of that value.", "zero_point_terms": "They are harmonic, from the vibrations of 19 atoms at and around the reacting bonds, with all the others held. Each is for r²SCAN+rVV10's own states, and needn't suit a method whose value is between others.", "warnings": "The optimiser's points go through the program's interface for dynamics, which can warn of a trajectory's energy whenever the search jumps to an unrelated structure. A real change of electronic state at a given structure shows against its single point, and is then listed as a doubt."}, "known_errors": ["This sort of step missed our check against measurements. Against 4 measured apparent activation energies, of silanes with silica's OH and of water with Al–CH₃, with zero-point terms added, r²SCAN+rVV10 was off by 0.27 eV on average (31% of their mean size), and too low in 2. On the same structures the error was 0.26 eV (30%) in HSE06-D3(BJ), 0.28 eV (33%) in rev-vdW-DF2, 0.48 eV (56%) in RPBE. Of 5 differences over 0.3 eV between those cases, r²SCAN+rVV10 had the right sign in 3, and was off by 0.45 eV (55%) on average. One reference was measured in supercritical CO₂, and one is our slope through two measured rates. No barrier of a metal precursor, or on a nitride, was checked. As a rough test of energies, one molecule's ligand exchanges in r²SCAN+rVV10 released this share of a whole cycle's measured heat, which includes the film's condensation: 72% for Al₂O₃.", "In 97 random steps of this kind, searched with one potential, a second search with twice the tries found a path more than 0.1 eV lower, or one with no barrier, in 16, where barriers averaged 0.9 eV. Three slower ones hadn't ended, and neither search can find a mechanism that wasn't among its routes.", "On our structures, mostly of non-metals, VASP's single points repeated 133 of r²SCAN+rVV10's barriers to 0.008 eV on average (1% of their mean size), and 159 reaction energies to 0.012 eV (1%). A finer k-mesh moved such values by under 0.01 eV on average (under 1%), and by 0.17 eV at most.", "Energies are electronic ones, extrapolated to no smearing, with no zero-point, thermal or entropy terms and no spin–orbit coupling. They hold for this slab and coverage, and the slab's size wasn't varied for this case."], "reacting_bonds": {"site_and_mechanism": "at an OH bonded to one Si, with that group's own hydrogen, from a start that also touches an OH bonded to one Si", "bonds_to_form": ["H107–C126", "In121–O102"], "bonds_to_break": ["O102–H107", "In121–C126"], "pairs_that_the_search_drew_together": ["In121–O115"]}, "outcome": "One saddle was found on the path.", "values": [{"quantity": "barrier", "definition": "The energy of the saddle less that of the adsorbed complex. The path itself starts 0.03 eV above the latter, and no barrier between those two was calculated.", "eV": {"r²SCAN+rVV10": 0.37, "CCSD(T) on a cluster": 0.61, "HSE06-D3(BJ)": 0.48, "rev-vdW-DF2": 0.3, "RPBE": 0.42, "ωB97M-V": 0.58}, "agreement": "The slab's 4 methods with dispersion span 0.28 eV, or 76% of r²SCAN+rVV10's value.", "zero_point_term_to_add_eV": {"r²SCAN+rVV10": -0.1}}, {"quantity": "saddle's energy from the gas", "definition": "The energy of the saddle less that of the reactants apart. It's negative where the saddle lies below the gas's level.", "eV": {"r²SCAN+rVV10": -0.43, "CCSD(T) on a cluster": -0.18, "HSE06-D3(BJ)": -0.33, "rev-vdW-DF2": -0.3, "RPBE": 0.61, "ωB97M-V": -0.2}, "agreement": "The slab's 4 methods with dispersion agree on the sign, and span 0.23 eV, or 53% of r²SCAN+rVV10's value. RPBE, without dispersion, has the opposite sign to r²SCAN+rVV10.", "zero_point_term_to_add_eV": {"r²SCAN+rVV10": -0.05}}, {"quantity": "reverse barrier", "definition": "The energy of the saddle less that of the path's end.", "eV": {"r²SCAN+rVV10": 1.91, "CCSD(T) on a cluster": 2.11, "HSE06-D3(BJ)": 1.9, "rev-vdW-DF2": 1.81, "RPBE": 1.77, "ωB97M-V": 2.06}, "agreement": "The slab's 4 methods with dispersion span 0.25 eV, or 13% of r²SCAN+rVV10's value.", "zero_point_term_to_add_eV": {"r²SCAN+rVV10": -0.12}}, {"quantity": "largest rise", "definition": "Each method's own largest rise from one state to a later one, between the reactants and the products, among the states that it calculated. In r²SCAN+rVV10 it's from the adsorbed complex to the saddle.", "eV": {"r²SCAN+rVV10": 0.37, "CCSD(T) on a cluster": 0.61, "HSE06-D3(BJ)": 0.48, "rev-vdW-DF2": 0.3, "RPBE": 0.61, "ωB97M-V": 0.58}, "agreement": "The slab's 4 methods with dispersion span 0.28 eV, or 76% of r²SCAN+rVV10's value.", "zero_point_term_to_add_eV": {"r²SCAN+rVV10": -0.1}}, {"quantity": "adsorption energy", "definition": "The energy of the adsorbed complex less that of the reactants apart. It's negative where the gas binds, before it reacts. Only places near the reacting sites were searched.", "eV": {"r²SCAN+rVV10": -0.8, "CCSD(T) on a cluster": -0.79, "HSE06-D3(BJ)": -0.81, "rev-vdW-DF2": -0.6, "RPBE": 0.18, "ωB97M-V": -0.78}, "agreement": "The slab's 4 methods with dispersion agree on the sign, and span 0.21 eV, or 26% of r²SCAN+rVV10's value. RPBE, without dispersion, has the opposite sign to r²SCAN+rVV10.", "zero_point_term_to_add_eV": {"r²SCAN+rVV10": 0.05}}, {"quantity": "reaction energy", "definition": "The energy of the products apart less that of the reactants apart. It's negative where the step releases energy. The surface after was relaxed from this path's end, and may not be in its lowest form.", "eV": {"r²SCAN+rVV10": -2.16, "CCSD(T) on a cluster": -2.1, "HSE06-D3(BJ)": -2.05, "rev-vdW-DF2": -1.97, "RPBE": -1.27, "ωB97M-V": -2.07}, "agreement": "The slab's 4 methods with dispersion agree on the sign, and span 0.19 eV, or 9% of r²SCAN+rVV10's value. RPBE, without dispersion, has the same sign as r²SCAN+rVV10.", "zero_point_term_to_add_eV": {"r²SCAN+rVV10": 0.03}}, {"quantity": "reaction energy before anything leaves", "definition": "The energy of the path's end less that of the reactants apart.", "eV": {"r²SCAN+rVV10": -2.35, "CCSD(T) on a cluster": -2.29, "HSE06-D3(BJ)": -2.24, "rev-vdW-DF2": -2.12, "RPBE": -1.17, "ωB97M-V": -2.26}, "agreement": "The slab's 4 methods with dispersion agree on the sign, and span 0.23 eV, or 10% of r²SCAN+rVV10's value. RPBE, without dispersion, has the same sign as r²SCAN+rVV10.", "zero_point_term_to_add_eV": {"r²SCAN+rVV10": 0.07}}, {"quantity": "desorption energy of what leaves", "definition": "The energy of the products apart less that of the path's end. It includes the surface's relaxation afterwards, and no barrier to it was searched for.", "eV": {"r²SCAN+rVV10": 0.19, "CCSD(T) on a cluster": 0.19, "HSE06-D3(BJ)": 0.18, "rev-vdW-DF2": 0.15, "RPBE": -0.11, "ωB97M-V": 0.2}, "agreement": "The slab's 4 methods with dispersion agree on the sign, and span 0.05 eV, or 26% of r²SCAN+rVV10's value. RPBE, without dispersion, has the opposite sign to r²SCAN+rVV10.", "zero_point_term_to_add_eV": {"r²SCAN+rVV10": -0.04}}], "rate_constants": {"about": "log₁₀ of rates in s⁻¹ over one saddle at one site, by harmonic transition-state theory. Each takes its method's energies, and r²SCAN+rVV10's quantum vibrations of the atoms that the zero-point terms cover, with those under 50 cm⁻¹ raised to that. The spread is that of the methods with dispersion. It isn't the whole error, since tunnelling, other paths, anharmonic motion and the other atoms' entropy are left out. None is given where a barrier is too low for the theory, or from a molecule that the method binds by under 3kT. They haven't been checked against measurements, and aren't rates of growth or etching.", "tables": [{"of": "From the gas over the saddle. It's for a free site and an ideal gas at 1 Torr, and holds while adsorbed molecules mostly desorb again. None is given where they would mostly fill the site.", "rates": [{"celsius": 100, "log10_per_second": {"r²SCAN+rVV10": null, "CCSD(T) on a cluster": 2.3, "HSE06-D3(BJ)": 4.4, "rev-vdW-DF2": 4.0, "RPBE": -8.4, "ωB97M-V": 2.6}}, {"celsius": 200, "log10_per_second": {"r²SCAN+rVV10": 4.4, "CCSD(T) on a cluster": 1.7, "HSE06-D3(BJ)": 3.3, "rev-vdW-DF2": 3.0, "RPBE": -6.7, "ωB97M-V": 1.9}, "spread_in_decades": 2.7}, {"celsius": 300, "log10_per_second": {"r²SCAN+rVV10": 3.5, "CCSD(T) on a cluster": 1.3, "HSE06-D3(BJ)": 2.7, "rev-vdW-DF2": 2.4, "RPBE": -5.6, "ωB97M-V": 1.5}, "spread_in_decades": 2.2}, {"celsius": 400, "log10_per_second": {"r²SCAN+rVV10": 3.0, "CCSD(T) on a cluster": 1.1, "HSE06-D3(BJ)": 2.2, "rev-vdW-DF2": 2.0, "RPBE": -4.8, "ωB97M-V": 1.2}, "spread_in_decades": 1.9}]}, {"of": "From the adsorbed complex over the saddle. The molecule can desorb instead, so this doesn't rank gases by how readily they react.", "rates": [{"celsius": 100, "log10_per_second": {"r²SCAN+rVV10": 8.6, "CCSD(T) on a cluster": 5.3, "HSE06-D3(BJ)": 7.2, "rev-vdW-DF2": 9.6, "RPBE": null, "ωB97M-V": 5.7}, "spread_in_decades": 4.3}, {"celsius": 200, "log10_per_second": {"r²SCAN+rVV10": 9.4, "CCSD(T) on a cluster": 6.8, "HSE06-D3(BJ)": 8.2, "rev-vdW-DF2": 10.1, "RPBE": null, "ωB97M-V": 7.1}, "spread_in_decades": 3.3}, {"celsius": 300, "log10_per_second": {"r²SCAN+rVV10": 9.9, "CCSD(T) on a cluster": 7.7, "HSE06-D3(BJ)": 8.9, "rev-vdW-DF2": 10.5, "RPBE": null, "ωB97M-V": 8.0}, "spread_in_decades": 2.8}, {"celsius": 400, "log10_per_second": {"r²SCAN+rVV10": 10.2, "CCSD(T) on a cluster": 8.4, "HSE06-D3(BJ)": 9.4, "rev-vdW-DF2": 10.7, "RPBE": null, "ωB97M-V": 8.6}, "spread_in_decades": 2.3}]}, {"of": "Backwards from the path's end over the saddle. The molecule can desorb instead, so this doesn't rank gases by how readily they react.", "rates": [{"celsius": 100, "log10_per_second": {"r²SCAN+rVV10": -12.8, "CCSD(T) on a cluster": -15.4, "HSE06-D3(BJ)": -12.6, "rev-vdW-DF2": -11.4, "RPBE": null, "ωB97M-V": -14.8}, "spread_in_decades": 4.0}, {"celsius": 200, "log10_per_second": {"r²SCAN+rVV10": -7.7, "CCSD(T) on a cluster": -9.8, "HSE06-D3(BJ)": -7.6, "rev-vdW-DF2": null, "RPBE": null, "ωB97M-V": -9.3}}, {"celsius": 300, "log10_per_second": {"r²SCAN+rVV10": -4.4, "CCSD(T) on a cluster": -6.1, "HSE06-D3(BJ)": null, "rev-vdW-DF2": null, "RPBE": null, "ωB97M-V": -5.7}}]}]}, "notes": ["A separate search over sites and conformers found no product of this equation alone that lies more than 0.05 eV below this path's."], "states": {"about": "All of these are r²SCAN+rVV10's, unless a key names another method. An atom's number is its place in the cell, and a bonded neighbour is any atom within about 1.3 times the sum of the covalent radii, which at a saddle can be a mere contact. Energies count from the surface before the step, with any arriving gas far away. An imaginary wavenumber is from DFT's curvature along a direction that the optimiser's model gave, so its size is a lower limit. Stiff vibrations are the harmonic ones above 1300 cm⁻¹, of the atoms around the reacting bonds alone. A slab's gap and edges are those of the whole thin slab at its k-points, surface states and underside included, so they aren't the material's own. Where a molecule has no bound empty level, its LUMO is a state of its box. The dipole is the whole cell's, and is positive where its positive end is on top.", "in_order": [{"state": "the surface before the step", "is": "a minimum", "lengths_Å": {"O102–H107": 0.97}, "stiff_vibrations_per_cm": [3434, 3663], "bonded_neighbours_Å": {"O102": "H107 0.97, Si67 1.63", "H107": "O102 0.97", "O115": "H120 0.98, Si75 1.61"}, "bader_charges_e": {"O102": -1.46, "H107": 0.64, "O115": -1.49}, "gap_eV": {"r²SCAN+rVV10": 6.46, "HSE06-D3(BJ)": 7.56}, "band_edges_from_the_vacuum_eV": {"r²SCAN+rVV10": {"highest_filled": -8.51, "lowest_empty": -2.05}, "HSE06-D3(BJ)": {"highest_filled": -9.41, "lowest_empty": -1.85}}, "dipole_e_Å": -0.24}, {"state": "the arriving gas", "is": "a molecule of InC₃H₉", "lengths_Å": {"In121–C126": 2.17}, "bonded_neighbours_Å": {"In121": "C122 2.17, C126 2.17, C130 2.17", "C126": "H127 1.09, H128 1.09, H129 1.09, In121 2.17"}, "bader_charges_e": {"In121": 1.23, "C126": -0.38}, "homo_lumo_gap_eV": {"r²SCAN+rVV10": 4.75, "HSE06-D3(BJ)": 5.39}}, {"state": "the adsorbed complex", "is": "a minimum off the path, the lowest that was found with the gas whole, which may lie at another site", "energy_eV": -0.8, "lengths_Å": {"In121–C126": 2.19, "In121–O114": 2.38, "In121–H119": 2.84}, "bonded_neighbours_Å": {"O114": "H119 0.99, Si74 1.62, In121 2.38", "H119": "O114 0.99", "In121": "C122 2.17, C130 2.19, C126 2.19, O114 2.38", "C126": "H129 1.09, H128 1.09, H127 1.10, In121 2.19"}, "bader_charges_e": {"O114": -1.5, "H119": 0.67, "In121": 1.32, "C126": -0.38, "sum over the atoms from the gas": 0.01}, "gap_eV": {"r²SCAN+rVV10": 4.09, "HSE06-D3(BJ)": 4.83}, "dipole_e_Å": -0.17, "other_bonds_since_the_reactants": "O114–In121 formed"}, {"state": "the path's start", "is": "a minimum", "energy_eV": -0.77, "lengths_Å": {"H107–C126": 2.12, "In121–O102": 3.74, "O102–H107": 0.97, "In121–C126": 2.21, "In121–O115": 2.42}}, {"state": "the saddle", "is": "a saddle", "energy_eV": -0.43, "lengths_Å": {"H107–C126": 1.42, "In121–O102": 3.18, "O102–H107": 1.22, "In121–C126": 2.38, "In121–O115": 2.34}, "angles_deg": {"O102–H107–C126": 166, "In121–C126–H107": 72, "H107–O102–In121": 40, "C126–In121–O102": 54}, "imaginary_wavenumber_per_cm": 1023, "bonded_neighbours_Å": {"O102": "H107 1.22, Si67 1.60", "H107": "O102 1.22", "O115": "H120 1.00, Si75 1.64, In121 2.34", "In121": "C122 2.14, C130 2.15, C126 2.38, O115 2.34", "C126": "H127 1.09, H128 1.10, H129 1.10, In121 2.38"}, "bader_charges_e": {"O102": -1.52, "H107": 0.48, "O115": -1.49, "In121": 1.38, "C126": -0.45}, "gap_eV": {"r²SCAN+rVV10": 4.77, "HSE06-D3(BJ)": 5.55}, "dipole_e_Å": 0.11}, {"state": "the path's end", "is": "a minimum", "energy_eV": -2.35, "lengths_Å": {"H107–C126": 1.09, "In121–O102": 2.14, "O102–H107": 3.11, "In121–C126": 3.42, "In121–O115": 2.39}, "bonded_neighbours_Å": {"O102": "Si67 1.59, In121 2.14", "H107": "C126 1.09", "O115": "H120 0.99, Si75 1.64, In121 2.39", "In121": "C122 2.14, C130 2.14, O102 2.14, O115 2.39", "C126": "H128 1.09, H127 1.09, H107 1.09, H129 1.09"}, "bader_charges_e": {"O102": -1.55, "H107": 0.01, "O115": -1.49, "In121": 1.45, "C126": -0.01}, "gap_eV": {"r²SCAN+rVV10": 4.91, "HSE06-D3(BJ)": 5.67}, "dipole_e_Å": 0.07}, {"state": "the surface after the step", "is": "a minimum", "lengths_Å": {"In121–O102": 2.14, "In121–O115": 2.37}, "bonded_neighbours_Å": {"O102": "Si67 1.59, In121 2.14", "O115": "H120 0.99, Si75 1.64, In121 2.37", "In121": "C122 2.14, C130 2.14, O102 2.14, O115 2.37"}, "bader_charges_e": {"O102": -1.56, "O115": -1.49, "In121": 1.45}, "gap_eV": {"r²SCAN+rVV10": 4.93, "HSE06-D3(BJ)": 5.68}, "band_edges_from_the_vacuum_eV": {"r²SCAN+rVV10": {"highest_filled": -6.61, "lowest_empty": -1.68}, "HSE06-D3(BJ)": {"highest_filled": -7.14, "lowest_empty": -1.46}}, "dipole_e_Å": 0.06}, {"state": "the leaving gas", "is": "a molecule of CH₄", "lengths_Å": {"H107–C126": 1.09}, "bonded_neighbours_Å": {"H107": "C126 1.09", "C126": "H128 1.09, H127 1.09, H129 1.09, H107 1.09"}, "bader_charges_e": {"H107": -0.01, "C126": 0.02}, "homo_lumo_gap_eV": {"r²SCAN+rVV10": 9.74, "HSE06-D3(BJ)": 10.18}}]}, "structures": {"about": "Positions in Å of the reacting groups and the atoms that hold them, with the vacuum along +z. The slab is periodic in its plane, so two bonded atoms may be printed a cell apart. The minima and saddles are r²SCAN+rVV10's.", "the path's start": "Si67 5.34 7.26 13.49; Si75 1.42 5.29 13.64; O102 4.78 6.30 14.68; H107 4.33 6.70 15.45; O115 1.31 6.18 14.99; H120 0.94 7.10 14.90; In121 2.08 6.07 17.27; C122 2.82 4.03 17.29; H123 3.12 3.76 18.31; H124 3.68 3.90 16.64; H125 2.03 3.34 16.99; C126 3.48 7.77 17.07; H127 3.30 8.36 16.16; H128 4.55 7.56 17.15; H129 3.24 8.44 17.89; C130 0.11 6.62 18.00; H131 -0.11 7.67 17.77; H132 -0.64 5.99 17.53; H133 0.04 6.49 19.08", "the saddle": "Si67 5.30 7.20 13.53; Si75 1.44 5.30 13.64; O102 4.73 6.27 14.70; H107 4.48 6.79 15.78; O115 1.37 6.21 15.00; H120 0.97 7.12 14.90; In121 2.55 6.18 17.02; C122 3.08 4.11 17.20; H123 3.36 3.90 18.24; H124 3.92 3.88 16.55; H125 2.23 3.49 16.94; C126 4.46 7.61 16.94; H127 4.05 8.59 16.72; H128 5.54 7.65 16.77; H129 4.38 7.46 18.03; C130 1.19 7.61 17.86; H131 1.36 8.59 17.40; H132 0.16 7.31 17.68; H133 1.34 7.71 18.93", "the path's end": "Si67 5.27 7.20 13.57; Si75 1.41 5.31 13.63; O102 4.71 6.22 14.70; H107 6.33 5.42 17.23; O115 1.43 6.22 15.00; H120 1.01 7.12 14.93; In121 3.38 6.31 16.37; C122 3.28 4.31 17.13; H123 3.46 4.30 18.21; H124 4.03 3.70 16.64; H125 2.29 3.90 16.94; C126 6.56 6.41 17.60; H127 6.62 7.12 16.78; H128 7.52 6.39 18.12; H129 5.80 6.73 18.31; C130 3.23 8.35 16.98; H131 4.17 8.86 16.79; H132 2.44 8.86 16.42; H133 2.99 8.41 18.04"}, "run_times": ["search for the step's paths with the learned potential PET-MAD and D3(BJ) (133 atoms): 3,996 s on 16 vCPUs (AMD EPYC).", "first guesses at the step's saddles with the learned potential PET-MAD and D3(BJ) (133 atoms): 618 s on 16 vCPUs (AMD EPYC).", "searches for saddles and their ends with a learned potential, and not DFT, 3 runs (133 atoms): 41 to 306 s each on one shared H100.", "turning groups about their bonds, with no energies: 3 s on 4 vCPUs (AMD EPYC).", "relaxations with a learned potential, and not DFT, 2 runs (128 to 133 atoms): 38 to 48 s each on one shared H100.", "checks of the proposed structures with the learned potential PET-MAD and D3(BJ), 2 runs (133 atoms): 32 to 231 s each on 8 vCPUs (AMD EPYC, Intel Xeon).", "r²SCAN+rVV10 relaxation in our DFT code, with the learned potential PET-MAD choosing the steps, 10 runs (120 to 133 atoms): 37 to 150 s each on 16 vCPUs (AMD EPYC, Intel Xeon).", "r²SCAN+rVV10 single point in our DFT code, with a search for lower electronic states, 13 runs (120 to 133 atoms): 49 to 186 s each on 16 vCPUs (AMD EPYC, AMD EPYC 9755, Intel Xeon).", "r²SCAN+rVV10 relaxation of a molecule in our DFT code, with the learned potential PET-MAD choosing the steps, 3 runs (5 to 13 atoms): 21 to 32 s each on 8 vCPUs (AMD EPYC, Intel Xeon).", "r²SCAN+rVV10 single point of a molecule in our DFT code, with a search for lower electronic states, 3 runs (5 to 13 atoms): 19 to 33 s each on 8 vCPUs (AMD EPYC, Intel Xeon).", "r²SCAN+rVV10 search for saddles and their ends in our DFT code, with the learned potential PET-MAD choosing the steps (133 atoms): 1,271 s on 16 vCPUs (Intel Xeon).", "search for the lowest product with the learned potential PET-MAD and D3(BJ) (133 atoms): 477 s on 16 vCPUs (Intel Xeon).", "rev-vdW-DF2 single point of a molecule in our DFT code, with a search for lower electronic states, 2 runs (5 to 13 atoms): 17 to 50 s each on 8 vCPUs (AMD EPYC, Intel Xeon).", "RPBE single point of a molecule in our DFT code, with a search for lower electronic states, 2 runs (5 to 13 atoms): 7 to 12 s each on 8 vCPUs (AMD EPYC).", "HSE06-D3(BJ) single point of a molecule in our DFT code, with a search for lower electronic states, 2 runs (5 to 13 atoms): 14 to 27 s each on 8 vCPUs (AMD EPYC).", "ωB97M-V single point of a molecule in our DFT code, with a search for lower electronic states, 2 runs (5 to 13 atoms): 47 to 71 s each on 8 vCPUs (AMD EPYC).", "rev-vdW-DF2 single point in our DFT code, with a search for lower electronic states (120 atoms): 37 s on 16 vCPUs (AMD EPYC).", "RPBE single point in our DFT code, with a search for lower electronic states (120 atoms): 27 s on 16 vCPUs (Intel Xeon).", "HSE06-D3(BJ) single point in our DFT code, with a search for lower electronic states (120 atoms): 12 s on one H200.", "ωB97M-V single point in our DFT code, with a search for lower electronic states (120 atoms): 21 s on one H200.", "rev-vdW-DF2 single points on 4 structures in our DFT code, with a search for lower electronic states (133 atoms): 327 s on 16 vCPUs (Intel Xeon).", "RPBE single points on 4 structures in our DFT code, with a search for lower electronic states (133 atoms): 538 s on 16 vCPUs (Intel Xeon).", "HSE06-D3(BJ) single points on 4 structures in our DFT code, with a search for lower electronic states (133 atoms): 51 s on one H100.", "ωB97M-V single points on 4 structures in our DFT code, with a search for lower electronic states (133 atoms): 3,513 s on 16 vCPUs (Intel Xeon).", "r²SCAN+rVV10 force constants by finite differences in our DFT code, 5 runs (120 to 133 atoms): 595 to 1,201 s each on 16 vCPUs (AMD EPYC, Intel Xeon).", "r²SCAN+rVV10 force constants by finite differences in our DFT code, 2 runs (5 to 13 atoms): 91 to 747 s each on 8 vCPUs (AMD EPYC, Intel Xeon).", "single points of a molecule or a capped cluster in HSE06-D3(BJ), ωB97M-V, r²SCAN+rVV10, in a triple-zeta basis, in our DFT code, 7 runs (5 to 31 atoms): 5 to 48 s each on 8 vCPUs (AMD EPYC, AMD EPYC 9755).", "CCSD(T) of a molecule or a capped cluster in a triple-zeta basis, with MP2 in a quadruple-zeta one, in our DFT code (18 atoms): 33 s on 16 vCPUs (AMD EPYC).", "CCSD(T) of a molecule or a capped cluster in a triple-zeta basis, with MP2 in a quadruple-zeta one, in our DFT code, 2 runs (5 to 13 atoms): 8 to 63 s each on 8 vCPUs (AMD EPYC).", "CCSD(T) of a molecule or a capped cluster in a triple-zeta basis, with MP2 in a quadruple-zeta one, in our DFT code, 4 runs (26 to 31 atoms): 119 to 153 s each on 32 vCPUs (AMD EPYC, Intel Xeon)."]}